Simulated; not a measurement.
{"formula": "C4H12B10O4", "space_group": "P-1", "property": "band gap", "method": {"name": "HSE06, without phonons or spin–orbit coupling, but for the values that name the coupling", "program": "dft", "known_error": "In our tests on crystals of molecules or rare-gas atoms, HSE06's gap was 2 to 4.6 eV narrower than our G₀W₀'s and 3.8 narrower than one measured band gap, though 0.3 above one edge of absorption."}, "notes": ["Coordinates of k are in the reciprocal axes of the conventional cell."], "structure": {"cell": {"a": 6.504, "b": 6.977, "c": 7.07, "alpha": 78, "beta": 74.83, "gamma": 63.1}, "sites": [["C", "2i", 0.1644, 0.3447, 0.345], ["C", "2i", 0.32, 0.1881, 0.1937], ["H", "2i", 0.0158, 0.3509, 0.9074], ["H", "2i", 0.1031, 0.0501, 0.592], ["H", "2i", 0.1962, 0.6756, 0.7004], ["H", "2i", 0.3883, 0.5769, 0.2548], ["H", "2i", 0.3959, 0.8977, 0.9949], ["H", "2i", 0.4638, 0.2065, 0.5622], ["B", "2i", 0.0196, 0.4021, 0.7368], ["B", "2i", 0.0513, 0.2373, 0.5637], ["B", "2i", 0.1279, 0.5983, 0.6111], ["B", "2i", 0.2259, 0.5547, 0.361], ["B", "2i", 0.2704, 0.3319, 0.5462], ["O", "2i", 0.2602, 0.0576, 0.1598], ["O", "2i", 0.4862, 0.7923, 0.8916]], "relaxed_in": "r²SCAN+rVV10", "starting_structure": "a measured one from the Crystallography Open Database"}, "values": {"band_gap_eV": 6.16, "gap_type": "direct", "valence_top_at": "zone-boundary point k = (0.5, 0.5, 0.5)", "conduction_bottom_at": "zone-boundary point k = (0.5, 0.5, 0.5)", "least_direct_gap_eV": 6.16, "band_gap_with_spin_orbit_eV": 6.16}, "ground_state": {"method": "r²SCAN+rVV10", "program": "dft", "energy_above_hull_meV_per_atom": 363, "band_gap_eV": 4.94, "magnetic_order": "none"}, "notes_on_the_results": {"notes": ["Spin–orbit coupling doesn't change the gap in r²SCAN on this structure, and so is taken not to change HSE06's.", "The remaining notes are on the crystal's structure and ground state.", "Its volume ends 5% smaller than in the measured structure from which it began. The calculation leaves out thermal and zero-point expansion."]}, "run_times": {"this_property": ["HSE06 single point with band energies (30 atoms, 3×3×3 k-mesh, bands at 7 k-points): 13 s on 16 vCPUs (AMD EPYC).", "r²SCAN single point, 2 runs (30 atoms): 6 s (48 k-points) and 12 s (180 k-points) on 16 vCPUs (AMD EPYC).", "r²SCAN single point with band energies, 2 runs (30 atoms, 48 k-points): 8 s (bands at 31 k-points) and 12 s (bands at 154 k-points) on 16 vCPUs (AMD EPYC).", "r²SCAN+SOC single point with band energies (30 atoms, 48 k-points, with a search for the band edges over many further k-points): 14 s on 16 vCPUs (Intel Xeon).", "Together these used 17 vCPU-minutes.", "Of these, the runs added for a study of the band edges with spin–orbit coupling (methods run: r²SCAN, r²SCAN+SOC) used 14 vCPU-minutes.", "A calculation may also rest on runs that weren't added for it."]}}